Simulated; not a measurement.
{"formula": "Ba2CuAgSb2", "space_group": "P-6m2", "property": "band gap under pressure", "method": {"name": "r²SCAN+rVV10, from cells of slightly less and more volume with the shape and atoms relaxed, at 0 K", "program": "dft", "known_error": "In our tests of r²SCAN on nine mostly stiff crystals without moments, the gap's dE/d ln V was on average 1.0 eV from the measured one and its dE/dP 7 meV per GPa, though a soft crystal's error per GPa can be many times that."}, "notes": ["The remaining notes are on the crystal's structure and ground state.", "With spin–orbit coupling a gap in r²SCAN+rVV10 is usually too narrow, so it needn't be nearer the real one than the gap without."], "caution": "Some of these results are doubtful; see the notes after them.", "structure": {"cell": {"a": 4.724, "c": 9.33}, "sites": [["Ba", "2g", 0, 0, 0.2481], ["Cu", "1c", "1/3", "2/3", 0], ["Ag", "1f", "2/3", "1/3", 0.5], ["Sb", "1d", "1/3", "2/3", 0.5], ["Sb", "1e", "2/3", "1/3", 0]], "relaxed_in": "r²SCAN+rVV10", "starting_structure": "a calculated one from the Open Quantum Materials Database"}, "values": {"gap_slope_with_pressure_meV_per_GPa": null, "gap_slope_with_log_volume_eV": null, "least_direct_gap_slope_with_log_volume_eV": null, "hydrostatic_bulk_modulus_GPa": 46.6}, "ground_state": {"method": "r²SCAN+rVV10", "program": "dft", "energy_above_hull_meV_per_atom": 18, "band_gap_eV": 0.16, "band_gap_with_spin_orbit_eV": 0.0, "magnetic_order": "none"}, "notes_on_the_results": {"notes": ["With 1% less and more volume (steps of 0.01 in ln V), and the shape and atoms relaxed, the pressure changes by +0.48 and −0.46 GPa, which is a bulk modulus of 46.6 GPa. Each 1% of volume changes a by 0.24% and c by 0.53%.", "The r²SCAN+rVV10 gap changes by −11 meV when squeezed and by +5 meV when stretched. Those make no single slope. The squeezed side alone gives a dE/d ln V of 1.10 eV and the stretched side 0.47, and neither counts as a result.", "The least direct gap changes by −4 meV when squeezed and by −7 meV when stretched. Those make no single slope. The squeezed side alone gives a dE/d ln V of 0.38 eV and the stretched side −0.65, and neither counts as a result.", "Spin–orbit coupling closes the gap in r²SCAN+rVV10, so these values, which leave it out, may be far off.", "The remaining notes are on the crystal's structure and ground state.", "In r²SCAN+rVV10, a gap as narrow as this crystal's is often half the real one, or less."]}, "run_times": {"this_property": ["r²SCAN+rVV10 relaxation in a fixed cell, 5 runs (6 atoms, 256 k-points): from 11 s (1 step) to 29 s (2 steps) on 4 vCPUs, summing to 1.8 min.", "r²SCAN+rVV10 single point with band energies, 2 runs (6 atoms, 196 k-points): 23 s (bands at 76 k-points) and 30 s (bands at 84 k-points) on 4 vCPUs.", "Together these used 11 vCPU-minutes."]}}